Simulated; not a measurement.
{"material": "amorphous Hf₀.₇Si₀.₃O₂ on monolayer MoTe₂", "family": "amorphous insulators on monolayer channels", "design": {"channel": "MoTe2", "host": "Hf", "guest": "Si", "share": 0.3, "nitrogen": 0}, "what": "one periodic stack of amorphous Hf₀.₇Si₀.₃O₂ and monolayer MoTe₂, with two interfaces", "formula": "Hf33Mo12H8O98Si14Te24", "method": "A stack is periodic, with one perfect trigonal prismatic sheet of 12 formula units between the two faces of a film of the insulator. The film was melted and quenched alone by the learned potential PET-MAD, with every mass set to 25 u, and four hydrogens on each face, which extra anions balance (two H₂O in an oxide). Restraints kept it within 21 Å, the anions apart, and each hydrogen on an anion near its face. That potential, with D3's dispersion, laid the sheet on the film and set the stack's height. Then r²SCAN+rVV10 relaxed its atoms for up to about eight steps at Γ, and r²SCAN at one other k-point lined up the sheet and the film's middle by the potentials at their atoms. The insulator's edges are medians over 6 cells of the glass alone, which PET-MAD quenched and r²SCAN relaxed. They are from PBE0 with 1/ε∞ of exact exchange, in one snapshot of PET-MAD's zero-point and 300 K vibrations. The sheet is cut from the 2H crystal, as r²SCAN+rVV10 relaxes that. Its edges are the free sheet's in HSE06, each moved as spin–orbit coupling moves r²SCAN's. The code is our DFT code, but for the crystal, the spin–orbit shifts and the glass's ε∞, which are VASP's.", "check_against_measurements": {"summary": "This method failed its check, against 20 barriers for holes by photoemission on MoS₂ and WS₂ of one or more layers. A change of insulator was 1.31 eV off (root mean square), where 0.5 was allowed and predicting no change gives 1.28. The values were 1.0 eV off, and the worst, one each of TiO₂ and ZnO, 2.5 eV. Three changes of channel on silica were 0.95 eV off, against 0.57. Six conduction edges by internal photoemission were from 0.4 eV too low to 1.4 eV too high. These figures are from before hydrogen was tethered to the anions in the melt. The channel's gap, which the barrier for electrons subtracts, is unchecked, as are the density, the permittivity and the bonds.", "properties": {}}, "caveats": ["The barriers rest on the dipoles of the film's faces, which the potential and the assumed amount of hydrogen set, and the standard errors leave that out. The potential feels no long-range field, and nothing keeps a film unpolarised. So a stack's barriers are for the film's middle, between faces whose own can differ by 2 eV. An insulator that is grown on a sheet may meet it quite differently, and its screening of the sheet's gap isn't included.", "A stack has a gap if r²SCAN gives it over 0.3 eV at its one k-point. The others are averaged in, and the mean is unsound if they are the majority.", "By our own rule, a cell is partly crystallised if its cations' strongest Bragg peak is over half a perfect crystal's. Glassy ones have 0.15 to 0.4 of it, and some lie between.", "The hybrid's gaps of these glasses can miss those of real films by about 2 eV either way. Silica's is 9.9 eV against a measured 8.9 (Afanas'ev and Stesmans, 2000).", "The quick quench leaves defects in some films, such as molecules of water, or silicon with under four anions."], "this_stack": {"electron_barrier_ev": 1.666, "hole_barrier_ev": 3.862, "r2scan_gap_at_one_k_point_ev": 1.523}, "mean_of_all_stacks": {"electron_barrier_ev": 1.743, "hole_barrier_ev": 3.784, "percent_with_a_gap": 100.0}, "partly_crystallised": false, "strongest_bragg_peak_of_the_cations": 0.183, "closest_pair_across_without_hydrogen": {"atoms": "Te–O", "angstrom": 3.05}, "hydrogens_on_no_anion": 0, "oxygens_with_two_or_more_hydrogens": 0, "silicons_with_under_four_anions": 0, "quench_ps": 14.4, "structure_from_learned_potential": {"lattice_angstrom": [[12.271, 0.0, 0.0], [-6.135, 10.627, 0.0], [0.0, 0.0, 25.97]], "sites_fractional": [["Mo", 0.1436, 0.6549, 0.0718], ["Te", 0.8106, 0.3229, 0.002], ["Te", 0.8094, 0.3219, 0.1407], ["Mo", 0.3098, 0.9884, 0.0707], ["Te", 0.9769, 0.6531, 0.0022], ["Te", 0.9767, 0.6558, 0.1403], ["Mo", 0.1423, 0.1544, 0.0711], ["Te", 0.8091, 0.8209, 0.0004], ["Te", 0.8104, 0.8218, 0.1387], ["Mo", 0.3098, 0.489, 0.0719], ["Te", 0.9772, 0.1559, 0.0017], ["Te", 0.9753, 0.1537, 0.1404], ["Mo", 0.4742, 0.82, 0.0699], ["Te", 0.1434, 0.4882, 0.0026], ["Te", 0.1427, 0.4877, 0.1412], ["Mo", 0.477, 0.3221, 0.0717], ["Te", 0.1431, 0.9881, 0.0015], ["Te", 0.1404, 0.9853, 0.1385], ["Mo", 0.6428, 0.6549, 0.0704], ["Te", 0.3105, 0.3232, 0.0033], ["Te", 0.3088, 0.3206, 0.1408], ["Mo", 0.8103, 0.9884, 0.0698], ["Te", 0.4753, 0.6534, 0.0013], ["Te", 0.477, 0.656, 0.1401], ["Mo", 0.6427, 0.1578, 0.0705], ["Te", 0.3079, 0.8209, 0.0014], ["Te", 0.3102, 0.8221, 0.1404], ["Mo", 0.8096, 0.4884, 0.0716], ["Te", 0.4762, 0.1559, 0.0019], ["Te", 0.4755, 0.1551, 0.1406], ["Mo", 0.9753, 0.8202, 0.0697], ["Te", 0.6434, 0.4875, 0.0018], ["Te", 0.6435, 0.4899, 0.1409], ["Mo", 0.9764, 0.3216, 0.0716], ["Te", 0.6426, 0.9892, 0.0013], ["Te", 0.6405, 0.9888, 0.1369], ["O", 0.9489, 0.239, 0.3625], ["O", 0.8154, 0.8049, 0.549], ["O", 0.2785, 0.8775, 0.4715], ["Si", 0.8393, 0.6889, 0.555], ["O", 0.2504, 0.1086, 0.2381], ["O", 0.1773, 0.22, 0.3782], ["O", 0.934, 0.8611, 0.8096], ["Hf", 0.5864, 0.7854, 0.325], ["O", 0.1008, 0.9241, 0.5008], ["O", 0.0559, 0.7937, 0.395], ["Hf", 0.4661, 0.8915, 0.5754], ["O", 0.7371, 0.8819, 0.4706], ["O", 0.773, 0.5409, 0.3708], ["Hf", 0.9061, 0.6934, 0.8077], ["O", 0.489, 0.3646, 0.8209], ["O", 0.5387, 0.9203, 0.4991], ["Si", 0.0373, 0.1392, 0.5744], ["Hf", 0.2312, 0.3872, 0.7052], ["Hf", 0.6296, 0.5043, 0.6456], ["O", 0.2913, 0.8882, 0.7996], ["Hf", 0.0852, 0.7506, 0.4716], ["O", 0.0516, 0.2891, 0.7146], ["O", 0.4635, 0.037, 0.7286], ["O", 0.4272, 0.0249, 0.5449], ["O", 0.0531, 0.6281, 0.6616], ["O", 0.8442, 0.5566, 0.272], ["O", 0.3043, 0.496, 0.5386], ["Si", 0.973, 0.3468, 0.3157], ["O", 0.6961, 0.1396, 0.5505], ["O", 0.9976, 0.0672, 0.3044], ["Si", 0.1751, 0.0944, 0.7274], ["O", 0.2956, 0.8468, 0.6156], ["O", 0.4181, 0.653, 0.3024], ["O", 0.1121, 0.7288, 0.3009], ["O", 0.0283, 0.0548, 0.7356], ["Hf", 0.3401, 0.2588, 0.6135], ["Hf", 0.7088, 0.5961, 0.3042], ["O", 0.9371, 0.4488, 0.3356], ["O", 0.4094, 0.224, 0.5455], ["Si", 0.1897, 0.414, 0.5773], ["O", 0.2839, 0.7633, 0.3801], ["O", 0.6141, 0.8553, 0.5743], ["O", 0.0729, 0.2824, 0.5597], ["O", 0.4026, 0.3768, 0.475], ["O", 0.5167, 0.9001, 0.7779], ["Si", 0.0172, 0.5121, 0.5551], ["O", 0.1243, 0.4999, 0.5935], ["Hf", 0.5493, 0.5175, 0.7774], ["Si", 0.4411, 0.9774, 0.7885], ["Hf", 0.5504, 0.4125, 0.5219], ["O", 0.3824, 0.4589, 0.3878], ["O", 0.2847, 0.3427, 0.2822], ["O", 0.2522, 0.1318, 0.7809], ["O", 0.625, 0.6521, 0.359], ["O", 0.3745, 0.7006, 0.5899], ["Hf", 0.35, 0.2777, 0.4062], ["O", 0.9096, 0.6424, 0.8785], ["Hf", 0.4062, 0.6686, 0.7576], ["O", 0.1154, 0.4199, 0.2954], ["Si", 0.5221, 0.0343, 0.3309], ["Hf", 0.787, 0.2794, 0.4928], ["O", 0.2075, 0.5072, 0.3888], ["Si", 0.2058, 0.6279, 0.4103], ["Hf", 0.2894, 0.4795, 0.3221], ["O", 0.0961, 0.6509, 0.5323], ["O", 0.0589, 0.6985, 0.7771], ["O", 0.4994, 0.008, 0.3928], ["Hf", 0.3241, 0.9677, 0.6737], ["Hf", 0.9197, 0.8914, 0.485], ["Hf", 0.0174, 0.1988, 0.4245], ["O", 0.5934, 0.6895, 0.7355], ["O", 0.5411, 0.0232, 0.6348], ["O", 0.155, 0.3342, 0.4624], ["O", 0.9323, 0.7111, 0.6031], ["O", 0.9575, 0.4029, 0.5132], ["O", 0.4966, 0.7911, 0.6863], ["O", 0.9589, 0.1037, 0.6276], ["O", 0.3519, 0.4806, 0.762], ["O", 0.1826, 0.9792, 0.701], ["O", 0.7055, 0.5599, 0.5639], ["Hf", 0.6045, 0.9888, 0.7045], ["O", 0.7704, 0.1282, 0.7179], ["Si", 0.6929, 0.4431, 0.4156], ["O", 0.6598, 0.7124, 0.2638], ["O", 0.5229, 0.6308, 0.494], ["Hf", 0.3889, 0.1874, 0.8308], ["O", 0.1421, 0.9844, 0.3348], ["Hf", 0.651, 0.7108, 0.4335], ["O", 0.2532, 0.3836, 0.6265], ["O", 0.5695, 0.3317, 0.6211], ["O", 0.5378, 0.7832, 0.4019], ["O", 0.8379, 0.783, 0.4216], ["O", 0.7722, 0.9605, 0.2401], ["Hf", 0.2178, 0.8731, 0.3408], ["O", 0.2483, 0.2231, 0.6898], ["Hf", 0.1946, 0.162, 0.3004], ["O", 0.617, 0.9808, 0.3134], ["O", 0.2755, 0.5712, 0.6926], ["O", 0.8852, 0.7456, 0.318], ["O", 0.7828, 0.9105, 0.3459], ["O", 0.9372, 0.0497, 0.5301], ["O", 0.6413, 0.309, 0.5233], ["O", 0.2603, 0.6633, 0.7923], ["Hf", 0.5523, 0.1813, 0.5821], ["O", 0.5216, 0.4466, 0.7056], ["O", 0.8998, 0.4857, 0.5925], ["O", 0.3126, 0.1572, 0.8986], ["O", 0.4967, 0.6409, 0.8228], ["O", 0.0675, 0.6054, 0.4221], ["O", 0.9095, 0.6979, 0.5001], ["Hf", 0.3183, 0.4901, 0.4571], ["Si", 0.5292, 0.2835, 0.3281], ["Hf", 0.9205, 0.1114, 0.6996], ["O", 0.3253, 0.1252, 0.4428], ["O", 0.7316, 0.9141, 0.6871], ["O", 0.4858, 0.0949, 0.8264], ["O", 0.1724, 0.1422, 0.5779], ["O", 0.6541, 0.5181, 0.4572], ["Hf", 0.4332, 0.8573, 0.4366], ["Hf", 0.9602, 0.62, 0.3423], ["O", 0.7631, 0.3707, 0.4349], ["Hf", 0.733, 0.9968, 0.5212], ["Hf", 0.9515, 0.9037, 0.3589], ["O", 0.5889, 0.4075, 0.2931], ["O", 0.3843, 0.9625, 0.3042], ["Hf", 0.496, 0.6445, 0.5691], ["Hf", 0.2891, 0.0392, 0.5059], ["O", 0.6103, 0.6743, 0.6358], ["O", 0.8365, 0.1541, 0.4666], ["Hf", 0.8356, 0.0699, 0.3018], ["O", 0.5558, 0.3361, 0.3898], ["Hf", 0.2265, 0.6699, 0.6457], ["Si", 0.6198, 0.7679, 0.683], ["O", 0.7304, 0.5864, 0.7876], ["O", 0.7986, 0.545, 0.6716], ["O", 0.3766, 0.2112, 0.3348], ["O", 0.2609, 0.7855, 0.7112], ["O", 0.581, 0.1862, 0.3189], ["O", 0.3771, 0.1207, 0.6327], ["O", 0.8756, 0.241, 0.2748], ["O", 0.4728, 0.4579, 0.5861], ["Si", 0.206, 0.7507, 0.7714], ["O", 0.9881, 0.0236, 0.4255], ["Si", 0.9211, 0.5925, 0.6361], ["O", 0.304, 0.6592, 0.4596], ["H", 0.2848, 0.0535, 0.2405], ["H", 0.716, 0.9721, 0.2176], ["H", 0.7193, 0.7857, 0.244], ["H", 0.8155, 0.4688, 0.2658], ["H", 0.5674, 0.7171, 0.8358], ["H", 0.2862, 0.2099, 0.9155], ["H", 0.9781, 0.6377, 0.8939], ["H", 0.9653, 0.9327, 0.7868]]}, "structure_after_r2scan": {"lattice_angstrom": [[12.271, 0.0, 0.0], [-6.135, 10.627, 0.0], [0.0, 0.0, 25.97]], "sites_fractional": [["Mo", 0.1143, 0.6382, 0.074], ["Te", 0.7813, 0.3056, 0.0045], ["Te", 0.7806, 0.3068, 0.1438], ["Mo", 0.2805, 0.9719, 0.0737], ["Te", 0.9479, 0.6366, 0.0048], ["Te", 0.9472, 0.6393, 0.1426], ["Mo", 0.1119, 0.1365, 0.074], ["Te", 0.7789, 0.8048, 0.0034], ["Te", 0.7815, 0.8047, 0.1402], ["Mo", 0.2797, 0.4728, 0.0742], ["Te", 0.9475, 0.1397, 0.0045], ["Te", 0.9464, 0.1376, 0.1436], ["Mo", 0.4454, 0.8037, 0.0734], ["Te", 0.1131, 0.4714, 0.0049], ["Te", 0.1135, 0.4721, 0.1442], ["Mo", 0.4474, 0.305, 0.0742], ["Te", 0.1145, 0.9722, 0.0036], ["Te", 0.1101, 0.9675, 0.1421], ["Mo", 0.6116, 0.6372, 0.0729], ["Te", 0.2796, 0.3056, 0.0062], ["Te", 0.2792, 0.3046, 0.1432], ["Mo", 0.781, 0.9729, 0.073], ["Te", 0.4451, 0.6377, 0.0039], ["Te", 0.4469, 0.6385, 0.1433], ["Mo", 0.6147, 0.1406, 0.0738], ["Te", 0.2797, 0.805, 0.0043], ["Te", 0.2802, 0.8052, 0.1434], ["Mo", 0.7798, 0.4717, 0.0736], ["Te", 0.4483, 0.1389, 0.0047], ["Te", 0.4478, 0.1387, 0.1431], ["Mo", 0.947, 0.804, 0.0719], ["Te", 0.6126, 0.4705, 0.0041], ["Te", 0.6138, 0.4729, 0.1432], ["Mo", 0.947, 0.3054, 0.0745], ["Te", 0.6129, 0.9724, 0.0044], ["Te", 0.6125, 0.972, 0.1411], ["O", 0.9521, 0.2396, 0.3629], ["O", 0.8153, 0.8033, 0.5453], ["O", 0.2892, 0.8857, 0.4736], ["Si", 0.8464, 0.692, 0.553], ["O", 0.252, 0.1052, 0.2393], ["O", 0.1817, 0.2238, 0.3764], ["O", 0.9341, 0.8558, 0.8038], ["Hf", 0.5999, 0.7944, 0.3166], ["O", 0.1086, 0.9286, 0.5022], ["O", 0.0649, 0.799, 0.3962], ["Hf", 0.4774, 0.8979, 0.5747], ["O", 0.7516, 0.8986, 0.4686], ["O", 0.7801, 0.5413, 0.3721], ["Hf", 0.9064, 0.6885, 0.8034], ["O", 0.4956, 0.3641, 0.8153], ["O", 0.5497, 0.9277, 0.4989], ["Si", 0.0506, 0.1441, 0.5746], ["Hf", 0.2422, 0.3921, 0.704], ["Hf", 0.6378, 0.512, 0.6439], ["O", 0.2963, 0.8897, 0.7982], ["Hf", 0.0977, 0.7576, 0.4721], ["O", 0.0631, 0.2957, 0.7138], ["O", 0.4699, 0.0402, 0.7283], ["O", 0.4388, 0.0329, 0.5457], ["O", 0.064, 0.6358, 0.6585], ["O", 0.8517, 0.5588, 0.2735], ["O", 0.3154, 0.5019, 0.5369], ["Si", 0.9788, 0.3483, 0.316], ["O", 0.7088, 0.1448, 0.5516], ["O", 0.9985, 0.0682, 0.3015], ["Si", 0.181, 0.0966, 0.7265], ["O", 0.3072, 0.8534, 0.6152], ["O", 0.4269, 0.6623, 0.3013], ["O", 0.1194, 0.7344, 0.3021], ["O", 0.0345, 0.0583, 0.7349], ["Hf", 0.3553, 0.2669, 0.6146], ["Hf", 0.7145, 0.5958, 0.305], ["O", 0.9466, 0.4528, 0.3359], ["O", 0.4176, 0.2289, 0.5457], ["Si", 0.2016, 0.4188, 0.5757], ["O", 0.2914, 0.7726, 0.3814], ["O", 0.6249, 0.8626, 0.5741], ["O", 0.0865, 0.2865, 0.5576], ["O", 0.4144, 0.3846, 0.4736], ["O", 0.5231, 0.9033, 0.7773], ["Si", 0.0284, 0.5173, 0.5544], ["O", 0.1342, 0.5025, 0.5927], ["Hf", 0.5523, 0.5174, 0.7735], ["Si", 0.4466, 0.9799, 0.7883], ["Hf", 0.5603, 0.4142, 0.5213], ["O", 0.3902, 0.4621, 0.3857], ["O", 0.2949, 0.3474, 0.2825], ["O", 0.2586, 0.1319, 0.7798], ["O", 0.6343, 0.6636, 0.3566], ["O", 0.3853, 0.706, 0.5879], ["Hf", 0.3546, 0.2808, 0.4058], ["O", 0.8925, 0.6361, 0.8734], ["Hf", 0.4136, 0.6733, 0.7562], ["O", 0.1218, 0.4186, 0.2965], ["Si", 0.5283, 0.0429, 0.3331], ["Hf", 0.7975, 0.2836, 0.4929], ["O", 0.2211, 0.5173, 0.3879], ["Si", 0.2169, 0.6357, 0.4105], ["Hf", 0.2994, 0.486, 0.3205], ["O", 0.1095, 0.6575, 0.5331], ["O", 0.0639, 0.6985, 0.7749], ["O", 0.5018, 0.0203, 0.3952], ["Hf", 0.3312, 0.9714, 0.6736], ["Hf", 0.9297, 0.8961, 0.484], ["Hf", 0.0288, 0.2039, 0.4235], ["O", 0.5968, 0.6919, 0.7319], ["O", 0.5536, 0.0305, 0.6346], ["O", 0.1685, 0.34, 0.4602], ["O", 0.94, 0.7182, 0.6016], ["O", 0.969, 0.4095, 0.5119], ["O", 0.505, 0.7994, 0.6836], ["O", 0.9715, 0.1131, 0.6276], ["O", 0.3577, 0.4846, 0.7616], ["O", 0.1879, 0.9816, 0.6991], ["O", 0.7155, 0.5619, 0.5637], ["Hf", 0.6139, 0.9948, 0.7044], ["O", 0.7793, 0.1347, 0.7172], ["Si", 0.7002, 0.439, 0.4156], ["O", 0.6569, 0.6957, 0.2609], ["O", 0.5346, 0.6426, 0.4898], ["Hf", 0.3936, 0.1898, 0.8307], ["O", 0.1463, 0.9902, 0.3359], ["Hf", 0.6596, 0.7349, 0.429], ["O", 0.2647, 0.3888, 0.6251], ["O", 0.5753, 0.3381, 0.6197], ["O", 0.5479, 0.7997, 0.398], ["O", 0.8446, 0.7877, 0.4215], ["O", 0.7309, 0.9296, 0.2519], ["Hf", 0.2241, 0.88, 0.3412], ["O", 0.2545, 0.2253, 0.6892], ["Hf", 0.1977, 0.165, 0.2987], ["O", 0.6255, 0.9934, 0.3182], ["O", 0.287, 0.5764, 0.6906], ["O", 0.8918, 0.7476, 0.3194], ["O", 0.7904, 0.9177, 0.3498], ["O", 0.9485, 0.0519, 0.5315], ["O", 0.6508, 0.3099, 0.5235], ["O", 0.2671, 0.6653, 0.791], ["Hf", 0.5639, 0.1861, 0.583], ["O", 0.5155, 0.4473, 0.7001], ["O", 0.9099, 0.4914, 0.5909], ["O", 0.3163, 0.1691, 0.8968], ["O", 0.507, 0.6424, 0.8203], ["O", 0.0779, 0.6103, 0.4234], ["O", 0.9207, 0.7023, 0.4993], ["Hf", 0.331, 0.4977, 0.4553], ["Si", 0.5326, 0.2864, 0.3283], ["Hf", 0.9306, 0.1197, 0.6992], ["O", 0.3254, 0.1299, 0.4448], ["O", 0.74, 0.92, 0.6864], ["O", 0.4902, 0.0963, 0.8267], ["O", 0.1847, 0.1455, 0.5784], ["O", 0.6678, 0.51, 0.46], ["Hf", 0.4444, 0.8667, 0.4361], ["Hf", 0.9678, 0.6238, 0.3429], ["O", 0.7681, 0.3615, 0.4321], ["Hf", 0.7475, 0.0054, 0.5224], ["Hf", 0.9571, 0.9074, 0.3585], ["O", 0.593, 0.4104, 0.2938], ["O", 0.3915, 0.9687, 0.3057], ["Hf", 0.5074, 0.6515, 0.5657], ["Hf", 0.2963, 0.0454, 0.5082], ["O", 0.6202, 0.6817, 0.6334], ["O", 0.8496, 0.1607, 0.4679], ["Hf", 0.8367, 0.0725, 0.3029], ["O", 0.5601, 0.3374, 0.3901], ["Hf", 0.2374, 0.6754, 0.6438], ["Si", 0.6274, 0.7746, 0.6805], ["O", 0.7338, 0.5843, 0.778], ["O", 0.8066, 0.5499, 0.6693], ["O", 0.38, 0.2132, 0.3349], ["O", 0.2686, 0.7879, 0.7102], ["O", 0.588, 0.1931, 0.3191], ["O", 0.3894, 0.1266, 0.6336], ["O", 0.8807, 0.2425, 0.2753], ["O", 0.485, 0.468, 0.5841], ["Si", 0.2114, 0.7518, 0.7702], ["O", 0.9995, 0.029, 0.4257], ["Si", 0.9303, 0.5993, 0.6339], ["O", 0.3163, 0.6672, 0.4594], ["H", 0.2984, 0.0612, 0.2372], ["H", 0.6859, 0.9489, 0.2258], ["H", 0.7038, 0.7503, 0.2323], ["H", 0.8263, 0.4725, 0.2654], ["H", 0.5774, 0.7165, 0.8349], ["H", 0.2908, 0.2166, 0.9182], ["H", 0.9316, 0.655, 0.9068], ["H", 0.9679, 0.9309, 0.7828]]}, "definitions": "The barrier for holes is the channel's valence edge less the insulator's, and that for electrons is the insulator's conduction edge less the channel's. By our own rule, the glass's valence edge passes over one filled level for every 20 anions, which in oxides usually puts it 0.2 to 0.7 eV under the highest, and with nitrogen can put it further. Its conduction edge passes over up to as many empty levels that are spread over fewer than ten atoms.", "run_times": ["r²SCAN and HSE06 on the channel in our DFT code, 2 runs (3 to 12 atoms): 17 to 235 s each on 16 vCPUs (AMD EPYC, Intel Xeon).", "melt, quench and vibrations of the glass with PET-MAD, 6 runs (102 atoms): 1,969 to 2,621 s each on 4 vCPUs (AMD EPYC).", "r²SCAN relaxation of the glass in our DFT code, 6 runs (102 atoms): 174 to 953 s each on 16 vCPUs (AMD EPYC, Intel Xeon).", "levels of the glass in our DFT code, once with HSE06 and twice with dielectric-dependent PBE0, 6 runs (102 atoms): 341 to 704 s each on 16 vCPUs (AMD EPYC, Intel Xeon).", "melt and quench of the film with PET-MAD, 16 runs (153 atoms): 991 to 2,753 s each on 4 vCPUs (AMD EPYC, Intel Xeon).", "relaxation of the sheet on the film with PET-MAD and D3, 16 runs (189 atoms): 344 to 737 s each on 4 vCPUs (AMD EPYC, Intel Xeon).", "r²SCAN+rVV10 relaxation of the stack in our DFT code, 16 runs (189 atoms): 135 to 258 s each on 16 vCPUs (AMD EPYC, Intel Xeon)."]}